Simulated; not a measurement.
{"formula": "C5H5N2NaO4", "space_group": "P-1", "property": "infrared spectrum", "method": {"name": "r²SCAN+rVV10, from the harmonic vibrations at Γ and the Born charges, with the response to a field in r²SCAN", "program": "dft", "known_error": "In our tests of r²SCAN on 200 measured infrared and Raman lines of 41 crystals, half of the frequencies were within 1.6% and nine in ten within 7%, soft ones worst, but no intensity was compared with a measurement."}, "notes": ["By symmetry, the optical modes are 51Ag, seen in Raman spectra alone; and 48Au, seen in infrared spectra alone.", "Only a few kinds of bond are examined in naming a mode's motion, so it may also stretch others.", "The lines are at their harmonic, transverse frequencies. Stability away from Γ wasn't calculated. Intensities are areas, averaged over directions and for a mole of the formula as it's written. A relative one has the largest as 100, and is null where symmetry forbids the line. Only the main shares of the kinetic energy are given.", "Harmonic stretches of bonds to H lie several per cent above the real ones.", "The remaining notes are on the crystal's structure and ground state.", "The gap in r²SCAN+rVV10 is typically 20 to 30% too narrow, by our tests."], "values": {"infrared_active_lines": 48, "strongest_line_cm-1": 3612, "its_intensity_km_per_mol": 2299, "total_intensity_km_per_mol": 9632, "highest_polar_longitudinal_frequency_cm-1": 3640, "lines": [{"frequency_cm-1": 56, "symmetry": "Au", "relative_intensity": 0, "raman_active": false, "kinetic_energy": "O 50%, Na 25%"}, {"frequency_cm-1": 57, "symmetry": "Ag", "relative_intensity": null, "raman_active": true, "kinetic_energy": "O 52%, N 27%, C 19%"}, {"frequency_cm-1": 72, "symmetry": "Ag", "relative_intensity": null, "raman_active": true, "kinetic_energy": "O 47%, Na 21%, C 16%"}, {"frequency_cm-1": 75, "symmetry": "Ag", "relative_intensity": null, "raman_active": true, "kinetic_energy": "O 53%, Na 20%"}, {"frequency_cm-1": 81, "symmetry": "Au", "relative_intensity": 0, "raman_active": false, "kinetic_energy": "O 45%, C 27%, N 19%"}, {"frequency_cm-1": 84, "symmetry": "Ag", "relative_intensity": null, "raman_active": true, "kinetic_energy": "C 44%, O 23%, Na 15%"}, {"frequency_cm-1": 91, "symmetry": "Ag", "relative_intensity": null, "raman_active": true, "kinetic_energy": "C 44%, N 22%, O 21%"}, {"frequency_cm-1": 95, "symmetry": "Au", "relative_intensity": 0, "raman_active": false, "kinetic_energy": "N 39%, O 35%, C 19%"}, {"frequency_cm-1": 99, "symmetry": "Ag", "relative_intensity": null, "raman_active": true, "kinetic_energy": "O 35%, C 34%, N 26%"}, {"frequency_cm-1": 108, "symmetry": "Au", "relative_intensity": 0, "raman_active": false, "kinetic_energy": "O 50%, C 22%, N 18%"}, {"frequency_cm-1": 116, "symmetry": "Ag", "relative_intensity": null, "raman_active": true, "kinetic_energy": "O 33%, C 31%, N 29%"}, {"frequency_cm-1": 130, "symmetry": "Ag", "relative_intensity": null, "raman_active": true, "kinetic_energy": "O 83%"}, {"frequency_cm-1": 130, "symmetry": "Au", "relative_intensity": 1, "raman_active": false, "kinetic_energy": "O 41%, C 26%, Na 20%"}, {"frequency_cm-1": 137, "symmetry": "Au", "relative_intensity": 0, "raman_active": false, "kinetic_energy": "O 73%"}, {"frequency_cm-1": 148, "symmetry": "Ag", "relative_intensity": null, "raman_active": true, "kinetic_energy": "O 43%, Na 25%, C 18%"}, {"frequency_cm-1": 161, "symmetry": "Ag", "relative_intensity": null, "raman_active": true, "kinetic_energy": "O 57%, C 20%"}, {"frequency_cm-1": 167, "symmetry": "Au", "relative_intensity": 0, "raman_active": false, "kinetic_energy": "O 55%, C 28%"}, {"frequency_cm-1": 169, "symmetry": "Ag", "relative_intensity": null, "raman_active": true, "kinetic_energy": "O 62%, C 19%"}, {"frequency_cm-1": 178, "symmetry": "Ag", "relative_intensity": null, "raman_active": true, "kinetic_energy": "O 50%, Na 19%, C 15%"}, {"frequency_cm-1": 183, "symmetry": "Au", "relative_intensity": 1, "raman_active": false, "kinetic_energy": "O 55%, C 19%, N 16%"}, {"frequency_cm-1": 197, "symmetry": "Au", "relative_intensity": 1, "raman_active": false, "kinetic_energy": "Na 43%, O 34%"}, {"frequency_cm-1": 204, "symmetry": "Au", "relative_intensity": 3, "raman_active": false, "kinetic_energy": "N 36%, Na 27%, O 25%"}, {"frequency_cm-1": 211, "symmetry": "Au", "relative_intensity": 2, "raman_active": false, "kinetic_energy": "O 45%, Na 32%"}, {"frequency_cm-1": 213, "symmetry": "Ag", "relative_intensity": null, "raman_active": true, "kinetic_energy": "Na 52%, O 34%"}, {"frequency_cm-1": 218, "symmetry": "Ag", "relative_intensity": null, "raman_active": true, "kinetic_energy": "O 38%, Na 27%"}, {"frequency_cm-1": 225, "symmetry": "Ag", "relative_intensity": null, "raman_active": true, "kinetic_energy": "H 44%, C 37%"}, {"frequency_cm-1": 228, "symmetry": "Au", "relative_intensity": 2, "raman_active": false, "kinetic_energy": "O 27%, C 21%, Na 21%"}, {"frequency_cm-1": 231, "symmetry": "Ag", "relative_intensity": null, "raman_active": true, "kinetic_energy": "Na 49%, N 25%, O 20%"}, {"frequency_cm-1": 232, "symmetry": "Au", "relative_intensity": 1, "raman_active": false, "kinetic_energy": "C 28%, H 25%, O 23%"}, {"frequency_cm-1": 260, "symmetry": "Au", "relative_intensity": 0, "raman_active": false, "kinetic_energy": "C 56%, O 22%"}, {"frequency_cm-1": 260, "symmetry": "Ag", "relative_intensity": null, "raman_active": true, "kinetic_energy": "C 61%, O 18%"}, {"frequency_cm-1": 272, "symmetry": "Au", "relative_intensity": 2, "raman_active": false, "kinetic_energy": "O 51%, Na 26%"}, {"frequency_cm-1": 276, "symmetry": "Ag", "relative_intensity": null, "raman_active": true, "kinetic_energy": "O 57%, Na 31%"}, {"frequency_cm-1": 324, "symmetry": "Ag", "relative_intensity": null, "raman_active": true, "kinetic_energy": "O 43%, C 42%"}, {"frequency_cm-1": 330, "symmetry": "Au", "relative_intensity": 2, "raman_active": false, "kinetic_energy": "O 45%, C 38%"}, {"frequency_cm-1": 382, "symmetry": "Ag", "relative_intensity": null, "raman_active": true, "kinetic_energy": "C 42%, O 42%"}, {"frequency_cm-1": 386, "symmetry": "Au", "relative_intensity": 0, "raman_active": false, "kinetic_energy": "O 43%, C 39%"}, {"frequency_cm-1": 415, "symmetry": "Au", "relative_intensity": 0, "raman_active": false, "kinetic_energy": "C 65%, H 24%"}, {"frequency_cm-1": 417, "symmetry": "Ag", "relative_intensity": null, "raman_active": true, "kinetic_energy": "C 65%, H 24%"}, {"frequency_cm-1": 471, "symmetry": "Au", "relative_intensity": 2, "raman_active": false, "kinetic_energy": "C 37%, O 31%, H 21%"}, {"frequency_cm-1": 477, "symmetry": "Ag", "relative_intensity": null, "raman_active": true, "kinetic_energy": "C 42%, O 39%"}, {"frequency_cm-1": 480, "symmetry": "Ag", "relative_intensity": null, "raman_active": true, "kinetic_energy": "H 91%"}, {"frequency_cm-1": 494, "symmetry": "Au", "relative_intensity": 3, "raman_active": false, "kinetic_energy": "H 74%"}, {"frequency_cm-1": 557, "symmetry": "Au", "relative_intensity": 4, "raman_active": false, "kinetic_energy": "H 85%"}, {"frequency_cm-1": 563, "symmetry": "Ag", "relative_intensity": null, "raman_active": true, "kinetic_energy": "H 74%, C 19%"}, {"frequency_cm-1": 569, "symmetry": "Au", "relative_intensity": 1, "raman_active": false, "kinetic_energy": "C 49%, O 26%"}, {"frequency_cm-1": 570, "symmetry": "Ag", "relative_intensity": null, "raman_active": true, "kinetic_energy": "C 61%, H 16%"}, {"frequency_cm-1": 573, "symmetry": "Au", "relative_intensity": 0, "raman_active": false, "kinetic_energy": "C 59%, O 20%"}, {"frequency_cm-1": 574, "symmetry": "Ag", "relative_intensity": null, "raman_active": true, "kinetic_energy": "C 40%, O 34%"}, {"frequency_cm-1": 611, "symmetry": "Ag", "relative_intensity": null, "raman_active": true, "kinetic_energy": "C 48%, O 28%"}, {"frequency_cm-1": 611, "symmetry": "Au", "relative_intensity": 2, "raman_active": false, "kinetic_energy": "C 48%, O 28%"}, {"frequency_cm-1": 646, "symmetry": "Ag", "relative_intensity": null, "raman_active": true, "kinetic_energy": "H 92%"}, {"frequency_cm-1": 652, "symmetry": "Au", "relative_intensity": 12, "raman_active": false, "kinetic_energy": "H 92%"}, {"frequency_cm-1": 738, "symmetry": "Au", "relative_intensity": 1, "raman_active": false, "kinetic_energy": "N 69%, C 16%"}, {"frequency_cm-1": 739, "symmetry": "Ag", "relative_intensity": null, "raman_active": true, "kinetic_energy": "N 69%, C 15%"}, {"frequency_cm-1": 763, "symmetry": "Ag", "relative_intensity": null, "raman_active": true, "kinetic_energy": "C 50%, O 35%"}, {"frequency_cm-1": 767, "symmetry": "Au", "relative_intensity": 1, "raman_active": false, "kinetic_energy": "C 49%, O 37%"}, {"frequency_cm-1": 855, "symmetry": "Au", "relative_intensity": 2, "raman_active": false, "kinetic_energy": "O 40%, C 34%, N 19%"}, {"frequency_cm-1": 858, "symmetry": "Ag", "relative_intensity": null, "raman_active": true, "kinetic_energy": "O 42%, C 32%, N 18%"}, {"frequency_cm-1": 876, "symmetry": "Au", "relative_intensity": 1, "raman_active": false, "kinetic_energy": "H 61%, C 38%"}, {"frequency_cm-1": 878, "symmetry": "Ag", "relative_intensity": null, "raman_active": true, "kinetic_energy": "H 62%, C 38%"}, {"frequency_cm-1": 980, "symmetry": "Au", "relative_intensity": 2, "raman_active": false, "kinetic_energy": "H 75%, C 24%"}, {"frequency_cm-1": 982, "symmetry": "Ag", "relative_intensity": null, "raman_active": true, "kinetic_energy": "H 74%, C 24%"}, {"frequency_cm-1": 1041, "symmetry": "Au", "relative_intensity": 1, "raman_active": false, "kinetic_energy": "H 69%, C 29%"}, {"frequency_cm-1": 1042, "symmetry": "Ag", "relative_intensity": null, "raman_active": true, "kinetic_energy": "H 70%, C 28%"}, {"frequency_cm-1": 1118, "symmetry": "Ag", "relative_intensity": null, "raman_active": true, "kinetic_energy": "C 53%, O 23%, H 21%"}, {"frequency_cm-1": 1121, "symmetry": "Au", "relative_intensity": 0, "raman_active": false, "kinetic_energy": "C 50%, O 25%, H 21%"}, {"frequency_cm-1": 1213, "symmetry": "Ag", "relative_intensity": null, "raman_active": true, "kinetic_energy": "C 48%, H 39%"}, {"frequency_cm-1": 1219, "symmetry": "Au", "relative_intensity": 30, "raman_active": false, "kinetic_energy": "H 46%, C 46%"}, {"frequency_cm-1": 1291, "symmetry": "Ag", "relative_intensity": null, "raman_active": true, "kinetic_energy": "H 51%, C 26%"}, {"frequency_cm-1": 1291, "symmetry": "Au", "relative_intensity": 18, "raman_active": false, "kinetic_energy": "H 46%, C 25%, N 16%"}, {"frequency_cm-1": 1300, "symmetry": "Au", "relative_intensity": 2, "raman_active": false, "kinetic_energy": "C 49%, H 47%"}, {"frequency_cm-1": 1305, "symmetry": "Ag", "relative_intensity": null, "raman_active": true, "kinetic_energy": "H 50%, C 46%"}, {"frequency_cm-1": 1348, "symmetry": "Au", "relative_intensity": 45, "raman_active": false, "kinetic_energy": "N 41%, C 35%"}, {"frequency_cm-1": 1364, "symmetry": "Ag", "relative_intensity": null, "raman_active": true, "kinetic_energy": "N 41%, C 34%"}, {"frequency_cm-1": 1381, "symmetry": "Ag", "relative_intensity": null, "raman_active": true, "kinetic_energy": "C 54%, N 22%"}, {"frequency_cm-1": 1386, "symmetry": "Au", "relative_intensity": 36, "raman_active": false, "kinetic_energy": "C 62%, N 19%, O 16%"}, {"frequency_cm-1": 1415, "symmetry": "Au", "relative_intensity": 4, "raman_active": false, "kinetic_energy": "H 65%, C 16%"}, {"frequency_cm-1": 1427, "symmetry": "Ag", "relative_intensity": null, "raman_active": true, "kinetic_energy": "H 63%, C 19%, O 18%"}, {"frequency_cm-1": 1466, "symmetry": "Au", "relative_intensity": 21, "raman_active": false, "kinetic_energy": "N 48%, C 22%, O 21%"}, {"frequency_cm-1": 1470, "symmetry": "Ag", "relative_intensity": null, "raman_active": true, "kinetic_energy": "N 52%, C 23%, O 19%"}, {"frequency_cm-1": 1615, "symmetry": "Ag", "relative_intensity": null, "raman_active": true, "kinetic_energy": "C 83%"}, {"frequency_cm-1": 1619, "symmetry": "Au", "relative_intensity": 3, "raman_active": false, "kinetic_energy": "C 79%"}, {"frequency_cm-1": 1626, "symmetry": "Au", "relative_intensity": 58, "raman_active": false, "kinetic_energy": "C 69%, H 23%"}, {"frequency_cm-1": 1652, "symmetry": "Ag", "relative_intensity": null, "raman_active": true, "kinetic_energy": "C 67%, O 20%"}, {"frequency_cm-1": 1679, "symmetry": "Au", "relative_intensity": 6, "raman_active": false, "kinetic_energy": "H 89%"}, {"frequency_cm-1": 1700, "symmetry": "Ag", "relative_intensity": null, "raman_active": true, "kinetic_energy": "H 90%"}, {"frequency_cm-1": 2272, "symmetry": "Au", "relative_intensity": 10, "raman_active": false, "kinetic_energy": "C 63%, N 37%"}, {"frequency_cm-1": 2272, "symmetry": "Ag", "relative_intensity": null, "raman_active": true, "kinetic_energy": "C 63%, N 37%"}, {"frequency_cm-1": 2985, "symmetry": "Au", "relative_intensity": 1, "raman_active": false, "kinetic_energy": "H 92%"}, {"frequency_cm-1": 2985, "symmetry": "Ag", "relative_intensity": null, "raman_active": true, "kinetic_energy": "H 92%"}, {"frequency_cm-1": 3163, "symmetry": "Ag", "relative_intensity": null, "raman_active": true, "kinetic_energy": "H 91%"}, {"frequency_cm-1": 3164, "symmetry": "Au", "relative_intensity": 0, "raman_active": false, "kinetic_energy": "H 92%"}, {"frequency_cm-1": 3170, "symmetry": "Ag", "relative_intensity": null, "raman_active": true, "kinetic_energy": "H 92%"}, {"frequency_cm-1": 3170, "symmetry": "Au", "relative_intensity": 1, "raman_active": false, "kinetic_energy": "H 92%"}, {"frequency_cm-1": 3573, "symmetry": "Ag", "relative_intensity": null, "raman_active": true, "kinetic_energy": "H 94%", "motion": "stretches O–H"}, {"frequency_cm-1": 3573, "symmetry": "Au", "relative_intensity": 28, "raman_active": false, "kinetic_energy": "H 96%", "motion": "stretches O–H"}, {"frequency_cm-1": 3593, "symmetry": "Ag", "relative_intensity": null, "raman_active": true, "kinetic_energy": "H 95%", "motion": "stretches O–H"}, {"frequency_cm-1": 3612, "symmetry": "Au", "relative_intensity": 100, "raman_active": false, "kinetic_energy": "H 93%", "motion": "stretches O–H"}]}, "structure": {"cell": {"a": 3.508, "b": 10.077, "c": 10.629, "alpha": 108.53, "beta": 99.58, "gamma": 94.17}, "sites": [["Na", "2i", 0.2467, 0.1107, 0.4249], ["C", "2i", 0.3902, 0.2204, 0.163], ["C", "2i", 0.4081, 0.1719, 0.8702], ["C", "2i", 0.4338, 0.7071, 0.0247], ["C", "2i", 0.4417, 0.6819, 0.8878], ["C", "2i", 0.4395, 0.1669, 0.7379], ["O", "2i", 0.0896, 0.4627, 0.8227], ["O", "2i", 0.1829, 0.719, 0.513], ["O", "2i", 0.2752, 0.5356, 0.6678], ["O", "2i", 0.306, 0.0643, 0.6321], ["N", "2i", 0.2532, 0.1399, 0.2055], ["N", "2i", 0.2606, 0.5548, 0.7899], ["H", "2i", 0.0461, 0.6417, 0.4327], ["H", "2i", 0.2403, 0.6709, 0.5789], ["H", "2i", 0.2589, 0.0812, 0.8843], ["H", "2i", 0.2863, 0.6208, 0.0464], ["H", "2i", 0.4054, 0.738, 0.2703]], "relaxed_in": "r²SCAN+rVV10", "starting_structure": "a measured one from the Crystallography Open Database"}, "ground_state": {"method": "r²SCAN+rVV10", "program": "dft", "energy_above_hull_meV_per_atom": 417, "magnetic_order": "none"}, "notes_on_the_results": {"notes": ["The Born charges, as means over directions and each element's atoms, are 1.36 for Na, 0.22 for C, −1.31 for O, 0.63 for N and 0.31 for H. A line's dipole needn't follow from the mean Born charges, since their principal values run from 1.02 to 1.81 for Na, from −2.23 to 3.74 for C, from −3.59 to −0.38 for O, from −1.20 to 3.62 for N and from −0.12 to 1.29 for H."]}, "run_times": {"this_property": ["r²SCAN+rVV10 finite-difference Γ-point phonons with their ground state (34 atoms, 48 k-points): 14 min on 16 vCPUs (Intel Xeon).", "r²SCAN DFPT permittivity and Born charges with their ground state (34 atoms, 48 k-points, further k-points of its own for the field's response): 25 s on 16 vCPUs (Intel Xeon).", "Together these used 4.0 vCPU-hours."]}}